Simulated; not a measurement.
{"formula": "Li2VF4", "space_group": "Imma", "property": "effective masses", "method": {"name": "r²SCAN+U without spin–orbit coupling or phonons, as the bare bands' conductivity masses, averaged over each edge's carriers at 300 K", "program": "The DFT code and BoltzTraP2 26.3.1"}, "notes": ["A carrier's mass is the harmonic mean over directions.", "The distance to the next band is the least at one k-point, among the states within 0.1 eV of the edge.", "The moments are held in their order, which a real crystal may have lost at 300 K. Another order, even of nearly the same energy, can halve or double a heavy mass.", "Values are capped at 50 mₑ. A heavier mass is only rough, and the interpolation's noise can make it far too light.", "These masses can depend strongly on the U, and with the same U two codes differed by a quarter in one of our tests. Real carriers in such a crystal may hop as small polarons, which are left out.", "Coordinates of k are in the reciprocal axes of the conventional cell.", "The remaining notes are on the crystal's structure and ground state.", "In our tests on five chlorides and bromides, the gap in r²SCAN with a U was up to 1.5 eV too narrow. We have tested no fluoride, whose gap may be several eV too narrow.", "r²SCAN+U can choose the wrong magnetic order, or give one to a crystal that really has none."], "caution": "Some of these results are doubtful; see the notes after them.", "values": {"electron_mass_mₑ": 0.71, "electron_masses_by_direction_mₑ": {"along b": 0.65, "along a": 0.69, "along c": 0.81}, "electron_density_of_states_mass_mₑ": 0.7, "effective_density_of_conduction_states_at_300_K_per_cm3": 1.5e+19, "conduction_bottom_at": "Γ", "distance_to_the_next_conduction_band_of_its_spin_eV": 0.67, "hole_mass_mₑ": "over 50", "hole_masses_by_direction_mₑ": {"along c": 44, "along b": "over 50", "along a": "over 50"}, "hole_density_of_states_mass_mₑ": 30, "effective_density_of_valence_states_at_300_K_per_cm3": 4.1e+21, "valence_top_at": "zone-boundary point k = (0, 0, 1)", "distance_to_the_next_valence_band_of_its_spin_eV": 0.06}, "structure": {"cell": {"a": 5.884, "b": 5.942, "c": 8.478}, "sites": [["Li", "4c", 0.25, 0.25, 0.25], ["Li", "4e", 0, 0.25, 0.6325], ["V", "4a", 0, 0, 0], ["F", "8h", 0, 0.0152, 0.2422], ["F", "8i", 0.2474, 0.25, 0.0075]], "relaxed_in": "r²SCAN+U (U = 1 eV on V)", "starting_structure": "a calculated one from the Materials Project"}, "ground_state": {"method": "r²SCAN+U", "program": "dft", "energy_above_hull_meV_per_atom": 28, "magnetic_order": "antiferromagnetic"}, "notes_on_the_results": {"notes": ["Holes, whose edge lies at the zone-boundary point k = (0, 0, 1): 43.7 mₑ along c, 79 along b and 100 along a, with a harmonic mean of 66. Their density-of-states mass, with all bands and valleys, is 29.8 mₑ. At the edge's own wavevector, the next band of its spin lies 0.08 eV lower. Among the states within 0.1 eV of the edge, that vertical distance falls to about 0.06 eV.", "The remaining notes are on the crystal's structure and ground state.", "Another structure of this formula, one from the Materials Project in space group P4_122, lies 6 meV per atom below the crystal."], "on_the_method": {"known_error": "We have no test on magnets or on bands as narrow as its holes', whose masses depend strongly on the functional and the U, and whose real carriers often hop as small polarons."}}, "run_times": {"this_property": ["r²SCAN+U single point with band energies, 5 runs (14 atoms, 245 k-points, spin-polarised): from 11 s (bands at 108 k-points) to 37 s (bands at 320 k-points) on 16 vCPUs, summing to 1.9 min.", "BoltzTraP2, band interpolation and Boltzmann transport (14 atoms, 8 bands, 329 irreducible k-points): 8 s on 4 vCPUs (AMD EPYC).", "Together these used 31 vCPU-minutes."]}}